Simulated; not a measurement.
{"formula": "PuRh2", "space_group": "Fd-3m", "property": "a calculation that gave no result", "of": {"calculation": "small strains"}, "method": {"name": "small strains, for the crystal as relaxed in r²SCAN", "program": "The DFT code for the ground state"}, "notes": ["The remaining notes are on the crystal's structure and ground state.", "A partly filled 5f shell has several states in r²SCAN, and a calculation can end in one that is up to 0.1 eV per atom above the lowest, with another gap and another ranking of the magnetic orders. In our tests, r²SCAN's volumes for metals with moments on plutonium ran from 6% too small to 10% too large.", "The ground state's moments on plutonium are the spins alone, without the orbital moments that spin–orbit coupling brings. The real moments on plutonium, and their order, may be quite different, and in many such metals they vanish.", "DFT can miss strong correlation in the 5f bands of plutonium, so the real states at the Fermi level may be quite different.", "r²SCAN can give a metal moments that are too large, or that the real one lacks, and can choose the wrong order."], "caution": "The crystal's structure or ground state is in some doubt; see the notes after the results.", "structure": {"origin_choice": 2, "cell": {"a": 7.519}, "sites": [["Pu", "8a", 0.125, 0.125, 0.125], ["Rh", "16d", 0.5, 0.5, 0.5]], "relaxed_in": "r²SCAN", "starting_structure": "a measured one from the Crystallography Open Database"}, "ground_state": {"method": "r²SCAN", "program": "dft", "energy_above_hull_meV_per_atom": 0, "magnetic_order": "ferromagnetic", "kind_of_order_is_decided_in_this_method": false}, "notes_on_the_results": {"notes": ["A strained cell's electrons did not reach self-consistency.", "The remaining notes are on the crystal's structure and ground state.", "The magnetic order is undecided, since an order that lay near or below parallel spins in rougher runs has no final run on this structure.", "A distortion to a lower symmetry shifts atoms by up to 0.03 Å, which is averaged out in the structure that is given.", "Spin–orbit coupling takes the ground state's density of states at the Fermi level from 1.13 to 1.44 per eV per atom. So large a change may come from a sharp peak, and is then unreliable."]}, "run_times": {"this_calculation": ["r²SCAN relaxation in a fixed cell for the elastic constants, with its SCF unconverged, 15 runs (24 atoms, 270 k-points, spin-polarised): 17 to 82 min each on 16 vCPUs (AMD EPYC), summing to 11 h.", "r²SCAN relaxation in a fixed cell for the elastic constants, 5 runs (24 atoms, 270 k-points, spin-polarised): from 22 min to 62 min (both of those: 5 steps) on 16 vCPUs (AMD EPYC), summing to 3.4 h.", "Together these used 232 vCPU-hours."]}}